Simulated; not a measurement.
{"formula": "CrP5O15", "space_group": "Pc", "property": "altermagnetism and spin splitting", "method": {"name": "r²SCAN+U+rVV10 (U = 1 eV on Cr)", "program": "dft", "known_error": "Its classing of a given order agreed with a second analysis for all 137 antiferromagnets in our tests, so it is as sure as the calculated order and structure."}, "notes": ["The remaining notes are on the crystal's structure and ground state.", "In our tests on oxides, the gap in r²SCAN with a U missed measured ones by 0.5 eV on average, and was about as often too wide as too narrow.", "r²SCAN+U+rVV10 can choose the wrong magnetic order, or give one to a crystal that really has none."], "caution": "The crystal's structure or ground state is in some doubt; see the notes after the results.", "values": {"is_altermagnet": false, "largest_spin_moment_within_a_sphere_μB": 2.41, "best_other_order_less_best_altermagnet_meV_per_magnetic_atom": -2.4}, "structure": {"cell": {"a": 5.046, "b": 9.142, "c": 12.81, "beta": 109.25}, "sites": [["Cr", "2a", 0.0098, -0.0069, 0.0012], ["P", "2a", 0.0051, 0.0263, 0.7508], ["P", "2a", 0.4496, 0.1805, 0.9236], ["P", "2a", 0.2761, 0.4693, 0.8269], ["P", "2a", 0.4249, 0.4851, 0.6268], ["P", "2a", 0.5748, 0.1943, 0.5823], ["O", "2a", 0.044, 0.0532, 0.1553], ["O", "2a", 0.1432, 0.4891, 0.0434], ["O", "2a", 0.2678, 0.1345, 0.8006], ["O", "2a", 0.3648, 0.3766, 0.3626], ["O", "2a", 0.2699, 0.1678, 0.5618], ["O", "2a", 0.3271, 0.1193, 1.0053], ["O", "2a", 0.4154, 0.3538, 0.919], ["O", "2a", 0.3963, 0.4114, 0.7351], ["O", "2a", 0.6153, 0.3673, 0.5945], ["O", "2a", 0.574, 0.3695, 0.1498], ["O", "2a", 0.7028, 0.1393, 0.5004], ["O", "2a", 0.7523, 0.1547, 0.9416], ["O", "2a", 0.9631, 0.5305, 0.2925], ["O", "2a", 0.7506, 0.1402, 0.7044], ["O", "2a", 0.9657, 0.059, 0.3438]], "relaxed_in": "r²SCAN+U+rVV10 (U = 1 eV on Cr)", "starting_structure": "a calculated one from the Materials Project"}, "ground_state": {"method": "r²SCAN+U+rVV10", "program": "dft", "energy_above_hull_meV_per_atom": 121, "magnetic_order": "antiferromagnetic"}, "notes_on_the_results": {"notes": ["In the calculated order, spins are parallel out to 5.05 Å, and opposed in all of the Cr–Cr pairs at 6.41 Å and in all at 6.72 Å. The real crystal's pattern can be another.", "It isn't an altermagnet, since a translation takes one spin's atoms to the other's, which makes the two spins' bands the same at every k-point. Of the orders that were searched, the best altermagnet lies 2.4 meV per Cr higher. That compares the best order of each sort on the structure and k-points of the search's rougher runs, and so leaves out what each gains by relaxing. The two oppose about the same shares of the near pairs of spins, so a list of orders by those shares may show them as one.", "The remaining notes are on the crystal's structure and ground state.", "The crystal's relaxation moved far from the starting structure."]}}